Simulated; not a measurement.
{"formula": "Sr2AgAu6Zn", "space_group": "C2/m", "property": "orbital make-up of the electronic states", "method": {"name": "r²SCAN, with Löwdin's projections of the states", "program": "our DFT code", "known_error": "In our tests on 61 crystals, our DFT code and VASP agreed within 0.05 eV on a centre and 1 point on a share nine times in ten, but another choice of orbitals often changes a share by 10 to 60% of itself, and typically moves a centre by 0.1 eV, or by 0.3 for an early metal's d and 0.7 for a metal's p."}, "notes": ["Our DFT code projects the states on free atoms' orbitals, made orthogonal by Löwdin's method, and our own script averages over energy, so counts and shares are approximate.", "A shell's centre is the mean energy of the middle 80% of its filled states, over all its element's atoms, and its marks are the means around their 10% and 90% points. Its count includes its share of the bonds, so a formally empty shell has one too.", "In our tests against measurement (in arXiv:1505.05245 and arXiv:2007.11150), r²SCAN put the d states of Zn and Cd 1.6 to 3.2 eV too high.", "Energies are from the Fermi level, and states are counted down to −12 eV, or −17 for Zn 3d. A shell may have gaps between its marks, so its centre is a mean and needn't be a level. Weight in a distant band can pull a mark far out, and the centre too.", "Densities of states are of both spins, and are converged to about 5%, except beside narrow peaks and in dips. Those at the Fermi level are averaged over about 0.1 eV, so beside a steep edge they take in its tail.", "The empty d shell of Sr is projected on for the shares, and not for the counts.", "The d shell of Sr is wide enough to take in part of the neighbours' states, so its weight at the Fermi level can be too high.", "These states are calculated without spin–orbit coupling, which would split Au 5d."], "caution": "Some of these results are doubtful; see the notes after them.", "structure": {"cell": {"a": 12.783, "b": 5.495, "c": 9.096, "beta": 132.5}, "sites": [["Sr", "4i", 0.2608, 0, 0.8072], ["Ag", "2a", 0, 0, 0], ["Au", "4i", 0.2512, 0, 0.3959], ["Au", "8j", -0.0027, 0.249, 0.7359], ["Zn", "2d", 0, 0.5, 0.5]], "relaxed_in": "r²SCAN", "starting_structure": "a calculated one from the Alexandria database"}, "values": {"filled_shells": {"Ag 4d": {"electrons_per_atom": 9.9, "centre_eV": -4.86, "lower_mark_eV": -6.2, "upper_mark_eV": -3.4}, "Au 5d": {"electrons_per_atom": 9.8, "centre_eV": -4.56, "lower_mark_eV": -6.1, "upper_mark_eV": -3.2}, "Zn 3d": {"electrons_per_atom": 10.0, "centre_eV": -7.61, "lower_mark_eV": -8.0, "upper_mark_eV": -6.5}}, "states_at_the_fermi_level_per_eV_per_atom": 0.35, "mean_states_per_eV_per_atom_in_ranges_from_the_fermi_level": {"−1.5 to 0 eV": 0.27, "−0.3 to 0 eV": 0.36, "0 to 0.3 eV": 0.34, "0 to 1.5 eV": 0.41}, "shares_at_the_fermi_level_percent": {"Sr 4d": 24, "Au 5d": 12, "Ag 4d": 2, "the rest": 62}, "states_at_the_fermi_level_per_eV_per_atom_of_its_element": {"Sr 4d": 0.42, "Ag 4d": 0.06, "Au 5d": 0.07, "Zn 3d": 0.011}}, "ground_state": {"method": "r²SCAN", "program": "our DFT code", "energy_above_hull_meV_per_atom": 89, "magnetic_order": "none"}, "notes_on_the_results": {"notes": ["Within 1.5 eV of the Fermi level the density of states, per eV and atom and averaged over about 0.1 eV, is highest (0.56) at +1.35 eV. Within 1.5 eV of the Fermi level it is lowest (0.19) at −0.75 eV.", "The rest of the states lies in shells that aren't named, such as most elements' outer s, or in no orbital, as between the atoms. At the Fermi level it is so large that the named shells are a poor description. Most metals' empty p shells aren't projected on, so their neighbours' counts and shares take in part of that weight."]}, "run_times": {"this_property": ["Our DFT code, r²SCAN single point with density of states, 2 runs (10 atoms, 8×8×8 k-mesh, 14×14×14 k-mesh for the density of states): 2.0 to 2.6 min each on 16 vCPUs (Intel Xeon).", "Of these, the runs added for the analysis of the shells (methods run: r²SCAN) used 42 vCPU-minutes.", "Of these, the runs added for the analysis of the Fermi level (methods run: r²SCAN) used 33 vCPU-minutes.", "A calculation may also rest on runs that weren't added for it."]}}